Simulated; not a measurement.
{"property": "XPS core-level shifts at a defect", "host": "β-Ga₂O₃", "formula": "Ga2O3", "space_group": "C2/m", "defect": "Cr on a site of Ga", "symbol": "Cr_Ga(+3)", "charge": 3, "series": ["Core-level shifts of the host's atoms around a guest on a site of Ga in β-Ga₂O₃"], "method": "Every value is calculated by DFT, and not measured, in the plane-wave PAW program VASP 6.6.1. The cell has 170 sites, on a lattice from r²SCAN in our DFT code, with one mean-value k-point, a cutoff of 410 eV, a finer grid for the density than usual and the PAW files Cr_pv, Ga_d_GW and O. The start is the lowest state of this charge in an earlier search of many sites, shapes and spins, in r²SCAN and HSE06. Its relaxation is in the meta-GGA r²SCAN, as a closed shell. That state's bonds, charges and core levels are used to choose at most three atoms, within 5.5 Å of the defect. On that structure, r²SCAN, the screened hybrid HSE06 and the GGA PBEsol give each one's binding energy as the difference of two total energies (ΔSCF), without and with a whole core hole. Its electron leaves the cell, the valence electrons relax, and the atoms and the other core electrons are held. The hole has no spin, and there is no spin–orbit coupling. Such an energy holds a constant of the PAW file, so only its shift is given, from a reference in the same supercell. Our own code aligns each cell with the perfect one by its far atoms' core levels, and takes out the potential of a charged defect's images, as Kumagai and Oba's point charges (Phys. Rev. B 89, 195205) in the crystal's calculated static permittivity. Bader charges are from critic2, with the smooth valence density summed in the whole density's basins, so they can differ from all-electron ones. The warm-ups start from neutral atoms' density, which in a charged cell draws a harmless warning from VASP's mixer (BRMIX).", "definitions": "A positive shift is to a higher binding energy. It's that between two peaks of one sample, with one Fermi level, in the limit of few defects. A defect that moves the Fermi level also moves all the peaks together, which isn't counted. A charged defect's own potential is counted, with no screening by free carriers or by a nearby defect of the other sign. The initial-state part is from the Kohn–Sham core level in the ground state, and the screening part is the rest, which is negative where the electrons screen the hole better than at the reference. The final state is the one that an SCF with a closed shell reached, and there are no satellites, widths or intensities. Few atoms lie beside a dilute defect, so a shift doesn't show that its peak could be seen. A small v is a vacancy.", "lab_check": "This method missed its lab check, whose mark was a mean miss of 25%. On 36 shifts of a host's atom with one or two known bonds changed, r²SCAN's mean miss was 0.63 eV, or 56% of the measured shifts' mean size (59% in HSE06 and 52% in PBEsol). Of the 34 that were measured at 0.3 eV or more, it gave 33 the right sign and 1 almost no shift, but it gave the smaller shift of Si–H in silicon the wrong sign. All are lines of O, C, Si, Ge or As, so no metal's line was checked, and none was measured at a lone defect in a bulk crystal. They are of the same bond at a surface, at an interface or in a film, where its strain, screening and charge differ. Our shift was too large in 13 of the 14 where our defect was charged (mostly O–H), and too small in 15 of the 22 where it was neutral. On 6 shifts between two forms of a guest, mostly in heavily doped or implanted samples, r²SCAN's mean miss was 2.55 eV (89%), with every sign right. Most of that miss is from two shifts in SiO₂ between forms of opposite charge, which it made about 2.5 times too large.", "known_error": "In our tests in r²SCAN, a cell about twice as large moved 35 shifts at 16 charged defects by a mean 0.02 eV (1.5% of their mean size) and at most 0.08, and 12 shifts at 6 neutral ones by a mean 0.04 eV (6%) and at most 0.15, at a deep defect in silicon. A cutoff of 600 eV with harder PAW files for the light elements moved 20 shifts by a mean 0.01 eV (0.7%). Like atoms' core levels in the perfect cells differ by up to 0.04 eV, and mostly by under 0.01, so a shift of under 0.1 eV means little. Searching 47 defects again, with three times the random moves, found a state that was over 0.1 eV lower at 5 of their 154 stable charges (3%), all in oxides.", "notes": ["Cr's own line isn't given, as this defect is the reference for Cr's other forms in this crystal."], "lines": [{"line": "O 1s", "atom": "O2", "which": "the O whose bonds the defect changes most, or one of several such, which is on or near a site of its own, 1.6 Å from the nearest part of the defect", "neighbours_in_r²SCAN": "1 Cr at 1.64 Å and 1 Ga at 2.25 Å", "Bader_charge_in_r²SCAN_e": -0.89, "against": "the line of O on the same kind of site in the perfect crystal", "no_value": {"r²SCAN": "With the core hole, the far atoms feel about half of the usual charge or less, by a rough test of ours. So unless a filled defect level is only polarised, the valence band may have given the defect much of an electron, leaving a hole spread over the cell, whose energy this cell can't give."}}, {"line": "Ga 2p", "atom": "Ga19", "which": "the Ga whose bonds the defect changes most, or one of several such, which is on or near a site of its own, 3.6 Å from the nearest part of the defect", "neighbours_in_r²SCAN": "6 O at 1.88 to 2.37 Å", "Bader_charge_in_r²SCAN_e": 1.99, "against": "the line of Ga on the same kind of site in the perfect crystal", "shift_eV": {"r²SCAN": 1.09, "HSE06": 1.11, "PBEsol": 1.05}, "shift_from_the_mean_line_of_all_its_sites_eV": {"r²SCAN": 1.04, "HSE06": 1.07, "PBEsol": 0.99}, "agreement_between_methods": "The three methods agree on the sign. They span 0.06 eV, or 6% of their mean size.", "parts_in_r²SCAN_eV": {"initial_state": 1.13, "screening": -0.04}, "alignment_and_images_included_in_r²SCAN_eV": 0.83, "reference_sites_in_r²SCAN": [{"share": 0.5, "neighbours": "4 O at 1.84 to 1.87 Å", "Bader_charge_e": 1.91, "shift_from_the_mean_eV": 0.04}, {"is_this_atom's": true, "share": 0.5, "neighbours": "6 O at 1.94 to 2.08 Å", "Bader_charge_e": 2.0, "shift_from_the_mean_eV": -0.04}]}, {"line": "Ga 2p", "atom": "Ga7", "which": "of the Ga at and around the defect, the one with the largest initial-state shift, which is on or near a site of its own, 3.1 Å from the nearest part of the defect", "neighbours_in_r²SCAN": "4 O at 1.81 to 1.98 Å", "Bader_charge_in_r²SCAN_e": 1.92, "against": "the line of Ga on the same kind of site in the perfect crystal", "shift_eV": {"r²SCAN": 1.35, "HSE06": 1.41, "PBEsol": 1.29}, "shift_from_the_mean_line_of_all_its_sites_eV": {"r²SCAN": 1.4, "HSE06": 1.46, "PBEsol": 1.35}, "agreement_between_methods": "The three methods agree on the sign. They span 0.12 eV, or 9% of their mean size.", "parts_in_r²SCAN_eV": {"initial_state": 1.45, "screening": -0.1}, "alignment_and_images_included_in_r²SCAN_eV": 0.84, "reference_sites_in_r²SCAN": [{"is_this_atom's": true, "share": 0.5, "neighbours": "4 O at 1.84 to 1.87 Å", "Bader_charge_e": 1.91, "shift_from_the_mean_eV": 0.04}, {"share": 0.5, "neighbours": "6 O at 1.94 to 2.08 Å", "Bader_charge_e": 2.0, "shift_from_the_mean_eV": -0.04}]}], "structure_in_r²SCAN": {"shape": "One Cr lies on a 4-fold site of Ga, with 4 O at 1.64 to 1.67 Å. The site of Ga that holds Cr is of kind 1 of 2, which has 4 O at 1.84 to 1.87 Å in the perfect crystal.", "largest_force_eV_per_Å": 0.03, "nearest_and_most_shifted_atoms": {"columns": "atom, x, y and z (Å from the defect's middle), Bader charge (e), and initial-state shift (eV; Ga 2p and O 1s) from its own site in the perfect crystal, or for one of the defect's own atoms from its reference", "rows": ["Cr1 0.000 0.000 0.000 +2.12 –", "O2 -0.540 0.001 -1.550 -0.89 +3.29", "O3 -1.230 0.002 1.103 -0.94 +2.76", "O4 0.874 -1.400 0.238 -0.96 +3.18", "O5 0.874 1.399 0.247 -0.96 +3.18", "Ga6 -0.120 3.095 -0.008 +1.92 +1.45", "Ga7 -0.106 -3.101 -0.028 +1.92 +1.45", "O8 3.215 0.003 -0.514 -1.28 +1.07", "O9 -2.882 -1.493 -0.516 -1.28 +0.89", "O10 -2.887 1.505 -0.506 -1.28 +0.88", "O11 0.398 -1.520 2.955 -1.28 +1.03", "O12 0.396 1.525 2.973 -1.28 +1.03", "O13 2.742 0.003 2.011 -1.30 +1.02", "Ga14 -3.356 0.004 0.615 +2.00 +1.05", "O15 1.746 1.498 -2.527 -1.29 +1.05", "O16 1.741 -1.502 -2.530 -1.29 +1.05", "Ga17 -0.082 1.609 -3.052 +2.00 +1.24", "Ga18 -0.085 -1.626 -3.070 +1.99 +1.24", "Ga19 -1.523 -1.601 2.829 +1.99 +1.13"]}, "primitive_cell_Å": ["0.0000 3.0398 0.0000", "-1.3888 0.0000 5.6410", "6.1283 -1.5199 0.0022"], "supercell_matrix": [[-2, -2, -1], [-4, 1, 0], [1, -1, -2]], "nearest_image_Å": 12.6}, "run_times": ["r²SCAN relaxation in VASP, with core levels and a triplet's single point (170 atoms): 2,772 s on 16 vCPUs (AMD EPYC).", "r²SCAN relaxation of the perfect cell in VASP, with core levels (170 atoms): 1,010 s on 16 vCPUs (AMD EPYC).", "r²SCAN single point in VASP, and its Bader charges in critic2, 2 runs (170 atoms): 614 to 2,151 s each on 16 vCPUs (AMD EPYC).", "r²SCAN single points without a core hole and with each, in VASP, from a semilocal warm-up, 3 runs (170 atoms): 1,488 to 5,860 s each on 16 vCPUs (AMD EPYC, Intel Xeon).", "HSE06 single point without a core hole, in VASP, from a semilocal warm-up, 2 runs (170 atoms): 2,408 to 15,218 s each on 16 vCPUs (AMD EPYC).", "HSE06 single point with a core hole, in VASP, from a semilocal warm-up, 4 runs (170 atoms): 2,048 to 17,011 s each on 16 vCPUs (AMD EPYC, Intel Xeon).", "PBEsol single points without a core hole and with each, in VASP, from a semilocal warm-up, 2 runs (170 atoms): 679 to 3,361 s each on 16 vCPUs (AMD EPYC).", "PBEsol single point without a core hole, in VASP, from a semilocal warm-up (170 atoms): 371 s on 16 vCPUs (AMD EPYC)."]}